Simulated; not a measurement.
{"step": "Ir(cod)(Cp)* → Ir(cyclo[CCH2CH2CHCHCH2CH2CH])(Cp)* + H*", "covered_by": "(Cp)*, 2 in the cell, or 1.2 a nm²", "abbreviations": {"cod": "1,5-cyclooctadiene, C8H12", "Cp": "cyclopentadienyl, C5H5"}, "face": "Ir(111)", "about": "Part of a network of reactions for the thermal atomic layer deposition of Ir on itself. The slab was cut from the crystal at rev-vdW-DF2's lattice (a = 3.859 Å), and is 11.1 Å thick, with its lowest 67% of atoms held. In rev-vdW-DF2's tests of this slab with Cl, CO and an adatom, a finer k-mesh than the energies' moved an energy of adsorption by up to 0.02 eV (1.0%), a wider cell (where the site was the same) by 0.05 eV (2.3%), and more held layers by 0.06 eV (2.9%), where the percentages are of those energies' mean size.", "method": "Plane-wave PAW DFT in our DFT code. rev-vdW-DF2 made the structures and vibrations, from starts that learned potentials proposed, and r²SCAN+rVV10, optB88-vdW and RPBE are single points on those structures. optB88-vdW is close kin to rev-vdW-DF2, so their agreement shows little. RPBE has no dispersion, so it binds large fragments too weakly, to the slab and to each other. A star marks what is adsorbed. Energies are electronic, with no zero-point energy unless they say so. PET-MAD ran with D3 dispersion. The slab is Ir150, with its lowest 100 atoms held, in a cell of 1.61 nm² by 30 Å, with a dipole correction. Its k-mesh is 2×2 shifted for structures and 3×3 shifted for energies, which are extrapolated from a Gaussian smearing of 0.2 eV. Each energy had a search for lower electronic states. rev-vdW-DF2's also tested for a magnet, and the other methods have spin only where it found one. In a bond or a structure the slab's atoms are marked (s) and the layer's (l), and z is from the slab's highest atom under the layer alone. Atoms count as bonded within 1.22 times the sum of their covalent radii plus 0.1 Å, and hollows of different stacking aren't told apart. Wavenumbers are with the slab held still, so by the reduced mass the stretch of a bond to one of its atoms is too low, by up to about half where that atom is much the lighter. The layer is held still too, so the stretch of a heavy atom's bond to one of its light atoms can be several times too low. The layer's copies are spectators, and whatever the equation names is added to them. Every structure has that same count, which stay whole on the slab but are arranged anew, and its energy is taken against the layer alone, as its own search arranged it, which needn't be the lowest way. What is added can squeeze the spectators into the rest of a small cell, which can cost more than on a wide face at this coverage. Only a metal atom that is added, bare or in a complex, may bond to spectators, and not if one of its ligands is their like. Any other bond to one counts as another species, and so as another step. Whether such a layer would form, or last at a process's temperature, isn't tested here. Each reactant and product is at its lowest found, in a cell of its own with the whole layer. But Ir(cod)(Cp)* was sought by landing the free molecule, so a lower form may lie behind a barrier. A path may pass through such a form, and the values still count from the given one.", "the_layer_alone_in_rev-vdW-DF2": {"copies_by_their_bonds": {"C to 1 Ir (×5)": 2}}, "search": "The learned potential PET-MAD began 18 scans and 40 guesses with the bonds half made, tried tops in 80 further arrangements of the spectators, and refined the lowest. DFT tried 3 of its lowest paths, and a lower one may exist. Moves between sites, of the spectators too, are taken to be faster than the step.", "known_errors": ["Against 15 barriers of small molecules on Ru, Rh, Ir and NiAl, derived from measurements (three are those of functionals that match molecular beams, one of them RPBE), the mean absolute error was 0.41 eV (46% of the mean size) in rev-vdW-DF2, 0.50 (55%) in r²SCAN+rVV10, 0.35 (39%) in optB88-vdW and 0.16 (18%) in RPBE. On average rev-vdW-DF2 put the 7 from the gas 0.56 eV (77%) too low, the 5 splittings on the surface 0.29 eV (31%) too low and the 3 recombinations 0.28 eV (22%) too high. In rev-vdW-DF2, 29 differences between them of over 0.2 eV (0.87 on average) were 58% off, and 86% had the right sign. So rev-vdW-DF2 missed our pass mark (0.2 eV and 25%, with differences under 50% off and 85% right in sign). RPBE met it. Trends between faces are barely tested. No measured case had a halogen, a precursor or a large ligand, or was on Mo or a silicide.", "In all 26 whole reactions that were checked against tabulated enthalpies (of metal halides, carbonyls and RuO₄), all four methods put the way from the gaseous precursor to the film too far uphill, by a mean 1.6 to 1.9 eV a molecule (47% to 57% of the mean size). Their spread doesn't show this error, and how it's shared among the steps is unknown.", "That check is of clean faces. Among spectators only two values were checked, water's binding among O on Ru and CO's barrier to burning among O on Rh (with 0.44 of a layer, against the measured 0.5), and the mean absolute error was 0.18 eV (20% of the mean size) in rev-vdW-DF2, 0.33 (37%) in r²SCAN+rVV10, 0.18 (21%) in optB88-vdW and 0.27 (30%) in RPBE. These are too few for a pass.", "A lower arrangement may exist. A fragment that is no step's reactant has seldom had such a start.", "Of 161 random states and tops on covered faces, a search twice as long from another seed found one lower by over 0.1 eV for 29 (18%), by 1.12 eV at most, and only a higher one for 25. It found one for 1 of the 2 that had none.", "In 14 random cases with no spin in the narrower cells, VASP's r²SCAN+rVV10 gave the saddles' heights over their two ends within 0.008 eV of this program's on average (1.0% of their mean size), and 0.04 eV at worst."], "outcome": "The top is a saddle that was converged on DFT's forces, with a negative curvature along its mode. DFT relaxations from its two sides gave the structures before and after it. Those could stop at 0.05 eV/Å, so either may be a shelf and no true minimum.", "top_above_the_reactants_eV": {"covered": {"rev-vdW-DF2": 0.69, "r²SCAN+rVV10": 0.62, "optB88-vdW": 0.81, "RPBE": 1.01, "range": "0.39 eV, 50% of their mean size (0.19 eV without RPBE)"}, "clean": {"r²SCAN+rVV10": 0.2, "optB88-vdW": 0.62, "RPBE": 1.46}}, "top_above_the_free_molecule_eV": {"covered": {"rev-vdW-DF2": -0.36, "r²SCAN+rVV10": -0.71, "optB88-vdW": -0.45, "RPBE": 1.6, "range": "2.31 eV, 296% of their mean size (0.35 eV without RPBE)", "signs": "differ, but only by RPBE's"}, "clean": {"r²SCAN+rVV10": -1.36, "optB88-vdW": -0.67, "RPBE": 1.96}}, "rise_of_the_top_from_the_clean_face_eV": {"r²SCAN+rVV10": 0.65, "optB88-vdW": 0.22, "signs": "differ, but only by RPBE's"}, "rates": {"about": "By transition-state theory, at kT/h over the highest in free energy of the top and the two sides, with no tunnelling, diffusion or count of equivalent paths. Where two fragments meet, a constant is per site, and is to be multiplied by both coverages. The adsorbate's atoms vibrate harmonically on a rigid slab, with imaginary modes and those under 50 cm⁻¹ raised to that, which understates the entropy of what is loosely bound. They leave out the layer's own vibrations and the entropy of its arrangements. The products apart have no energy here, so no rise to them is counted.", "°C": [200, 300, 400], "forward": {"rev-vdW-DF2_zero_point_change_to_the_top_eV": -0.18, "rev-vdW-DF2_prefactor_over_the_top_at_300_°C_per_s": "3.5e+12", "log10_rate_constant_per_s": {"rev-vdW-DF2": [7.0, 8.0, 8.8], "r²SCAN+rVV10": [7.7, 8.7, 9.3], "optB88-vdW": [5.8, 7.0, 7.9], "RPBE": [3.6, 5.2, 6.4], "range": [4.1, 3.5, 2.9], "range_without_RPBE": [1.9, 1.7, 1.4]}}, "from_the_gas": {"about": "Of an ideal gas that is trapped at every collision, and then either leaves or takes this step, on 15 sites a nm². It assumes a free way to where the path begins, which may be a ready hole in the layer, so the real chance may be orders of magnitude lower.", "collisions_per_site_and_s_at_10_Pa": [4200.0, 3800.0, 3500.0], "log10_chance_per_collision_if_the_way_in_is_free": {"rev-vdW-DF2": [-0.2, -0.8, -1.2], "r²SCAN+rVV10": [0.0, 0.0, 0.0], "optB88-vdW": [0.0, -0.2, -0.6], "RPBE": [-20.8, -17.9, -15.9], "range": [20.8, 17.9, 15.9], "range_without_RPBE": [0.2, 0.8, 1.2]}}}, "in_rev-vdW-DF2": {"apart": {"Ir(cod)(Cp)*": "no bond to the slab", "H*": "H to 1 Ir"}, "along_the_path": {"before": {"eV_against_the_top_on_the_structures_mesh": -0.6, "parting_C2–H3_Å": 1.12, "bonded": "no bond to the slab"}, "top": {"eV_against_the_top_on_the_structures_mesh": 0.0, "parting_C2–H3_Å": 1.67, "bonded": "C to 1 Ir; H to 1 Ir"}, "after": {"eV_against_the_top_on_the_structures_mesh": -0.3, "parting_C2–H3_Å": 2.52, "bonded": "C to 1 Ir; H to 3 Ir"}}, "at_the_top": {"bonds_to_the_slab_Å": {"C2–Ir(s)": [2.21], "H3–Ir(s)": [1.65]}, "own_bonds_Å": {"Ir1–C2": 2.19, "Ir1–C4": 2.11, "C2–C4": 1.44, "C4–C6": 1.53, "C6–C9": 1.53, "Ir1–C12": 2.12, "C9–C12": 1.52, "Ir1–C14": 2.14, "C12–C14": 1.44, "C14–C16": 1.52, "C2–C19": 1.51, "C16–C19": 1.53, "Ir1–C22": 2.27, "Ir1–C24": 2.32, "C22–C24": 1.44, "Ir1–C26": 2.31, "C24–C26": 1.42, "Ir1–C28": 2.21, "C26–C28": 1.44, "Ir1–C30": 2.24, "C22–C30": 1.43, "C28–C30": 1.44}, "bader_charge_e": 0.07, "bader_charges_e": {"Ir1": 0.54, "C2": -0.22, "C4": -0.09, "C6": 0.05, "C9": 0.06, "C12": -0.08, "C14": -0.1, "C16": 0.05, "C19": 0.04, "C22": -0.12, "C24": -0.11, "C26": -0.09, "C28": -0.11, "C30": -0.09}, "work_function_eV": {"the_layer_alone": 4.5, "with_it": 3.85}, "wavenumbers_cm-1": "824i 24 32 41 61 71 105 112 134 155 193 218 255 283 290 307 324 333 390 406 435 447 493 533 566 572 613 672 694 775 778 787 796 806 813 827 836 850 877 881 892 900 918 959 973 976 992 995 998 1032 1038 1044 1076 1098 1128 1153 1161 1186 1212 1231 1234 1271 1276 1294 1306 1314 1324 1335 1340 1354 1386 1407 1408 1427 1433 1460 1793 2496 2753 2896 2913 2937 2947 2951 2972 2982 2999 3017 3055 3072 3125 3144 3150", "to_the_nearest_spectators_Å": ["C24–H(l) 2.91", "H25–H(l) 2.99"], "structure_Å": "Ir1 0.00 0.00 3.92; C2 1.00 0.94 2.22; H3 -0.41 0.79 1.35; C4 1.72 -0.21 2.72; H5 1.62 -1.13 2.10; C6 3.07 -0.10 3.42; H7 3.71 -0.92 3.07; H8 3.58 0.82 3.10; C9 2.89 -0.16 4.94; H10 2.98 -1.21 5.27; H11 3.69 0.40 5.47; C12 1.52 0.33 5.36; H13 1.20 -0.04 6.34; C14 0.96 1.60 4.96; H15 0.26 2.07 5.66; C16 1.72 2.57 4.07; H17 1.50 3.60 4.37; H18 2.80 2.44 4.18; C19 1.28 2.38 2.61; H20 0.36 2.96 2.43; H21 2.06 2.84 1.93; C22 -1.47 -1.59 3.26; H23 -1.33 -2.23 2.38; C24 -2.20 -0.35 3.28; H25 -2.65 0.13 2.41; C26 -2.20 0.15 4.61; H27 -2.65 1.08 4.95; C28 -1.44 -0.77 5.42; H29 -1.26 -0.67 6.49; C30 -1.03 -1.87 4.59; H31 -0.49 -2.76 4.92; Ir(s) 0.61 0.85 0.05; H(l) -4.74 -1.46 2.41; H(l) -3.20 3.06 2.57"}}, "notes": ["Ir(cod)(Cp)* is bound differently on the clean face (C to 1 Ir), so the two faces' values are of unlike states.", "In RPBE the reactant lies above the free molecule at this structure, so barriers and rates from that state mean little there."], "doubts": ["The barrier to getting through the layer from the gas has no estimate here, and may be what limits this step."], "run_times": ["a search for a fragment's layers with the learned potential PET-MAD (230 atoms): 4,885 s on 16 vCPUs (AMD EPYC).", "anneals by molecular dynamics, and relaxations with a learned potential, and not DFT (170 atoms): 148 s on one shared H100.", "relaxations with a learned potential, and not DFT (170 atoms): 1 s on one shared H100.", "rev-vdW-DF2 relaxation of a slab in our DFT code, 4 runs (170 atoms): 290 to 382 s each on 16 vCPUs (AMD EPYC).", "a run of our DFT code that needed more memory (170 atoms): 323 s on 16 vCPUs (AMD EPYC).", "rev-vdW-DF2 single point on a slab in our DFT code, with a search for lower electronic states, 2 runs (170 to 201 atoms): 824 to 1,182 s each on 32 vCPUs (AMD EPYC).", "a search for a fragment's poses with the learned potential PET-MAD (181 atoms): 1,373 s on 16 vCPUs (AMD EPYC).", "a search for a step's saddles with the learned potential PET-MAD, 2 runs (181 to 201 atoms): 2,002 to 5,397 s each on 16 vCPUs (AMD EPYC, Intel Xeon).", "a search for a fragment's poses among spectators with the learned potential PET-MAD (201 atoms): 963 s on 16 vCPUs (AMD EPYC).", "rev-vdW-DF2 search for a saddle and its ends in our DFT code, with the learned potential PET-MAD choosing the steps (201 atoms): 4,463 s on 16 vCPUs (Intel Xeon).", "r²SCAN+rVV10 single point on a slab in our DFT code, with a search for lower electronic states (170 atoms): 847 s on 16 vCPUs (AMD EPYC).", "optB88-vdW single point on a slab in our DFT code, with a search for lower electronic states (170 atoms): 274 s on 16 vCPUs (AMD EPYC).", "RPBE single point on a slab in our DFT code, with a search for lower electronic states (170 atoms): 286 s on 16 vCPUs (AMD EPYC).", "rev-vdW-DF2 single point on a slab in our DFT code, with a search for lower electronic states (170 atoms): 249 s on 16 vCPUs (Intel Xeon).", "r²SCAN+rVV10 single point on a slab in our DFT code, with a search for lower electronic states (201 atoms): 437 s on 32 vCPUs (AMD EPYC).", "optB88-vdW single point on a slab in our DFT code, with a search for lower electronic states (201 atoms): 308 s on 32 vCPUs (Intel Xeon).", "RPBE single point on a slab in our DFT code, with a search for lower electronic states (201 atoms): 99 s on 32 vCPUs (AMD EPYC).", "rev-vdW-DF2 force constants of an adsorbate by finite differences in our DFT code, 6 runs (201 atoms): 1,569 to 3,435 s each on 16 vCPUs (AMD EPYC, Intel Xeon)."]}